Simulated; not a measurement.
{"formula": "Pt2In3", "space_group": "P-3m1", "property": "phonon-limited electrical resistivity", "method": {"name": "Harmonic phonons and their coupling to the electrons by linear response in r²SCAN, without spin–orbit coupling, and then the Boltzmann equation, whose result our own script scales to the converged plasma energy", "program": "dft", "known_error": "In our tests it gave 0.35 to 1.6 times the measured resistivities of 37 compounds, and typically 0.85 times."}, "notes": ["The mesh of phonons stands for a supercell 11 Å wide. The electrons' smearing of 0.4 eV, with which the phonons were calculated, can hide a weak charge-density wave. For the sums over the Fermi surface, the phonons and their coupling were interpolated onto a much denser mesh.", "The resistivity that is given without an axis is the inverse of the conductivity's mean over directions, the mean free path is a mean too, and the plasma energy a root mean square.", "The wire is a square one along the best of three directions at right angles, whose walls scatter every electron diffusely. Wires in other directions may differ: in our two tests on cubic metals, they gave up to 7% more in NiAl, and about twice as much in ReO₃.", "Spin–orbit coupling is left out, which may matter with Pt.", "In our tests on 20 superconductors, λ in r²SCAN was typically 1.5 times the value inferred from experiment."], "caution": "Some of these results are doubtful; see the notes after them.", "values": {"resistivity_300K_microohm_cm": 9.2, "resistivity_by_axis_300K_microohm_cm": {"a": 7.8, "c": 15}, "resistivity_rise_300K_percent_per_K": 0.34, "resistivity_77K_microohm_cm": 1.9, "resistivity_of_8nm_wire_along_best_of_three_axes_300K_microohm_cm": 24, "current_weighted_mean_free_path_300K_nm": 21, "drude_lifetime_300K_fs": 18, "electronic_thermal_conductivity_by_wiedemann_franz_300K_W_per_m_K": 80, "plasma_energy_eV": 5.4, "plasma_energy_by_axis_eV": {"a": 5.9, "c": 4.2}, "root_mean_square_fermi_speed_1e6_m_per_s": 1.05, "states_of_both_spins_at_fermi_level_per_eV_per_atom": 0.2, "electron_phonon_coupling_lambda": 0.22, "transport_electron_phonon_coupling": 0.23, "phonon_energy_below_which_half_of_the_transport_coupling_lies_meV": 8.9, "phonon_energy_below_which_half_of_the_resistivity_at_77K_lies_meV": 8.4}, "structure": {"cell": {"a": 4.567, "c": 5.568}, "sites": [["Pt", "2d", "1/3", "2/3", 0.1622], ["In", "1a", 0, 0, 0], ["In", "2d", "1/3", "2/3", 0.6504]], "relaxed_in": "r²SCAN", "starting_structure": "a calculated one from the Materials Project"}, "ground_state": {"method": "r²SCAN", "program": "dft", "energy_above_hull_meV_per_atom": 14, "magnetic_order": "none"}, "notes_on_the_results": {"notes": ["In μΩ cm, the resistivity is 1207 times the transport coupling, λ_tr, over the square of the plasma energy in eV, times 0.98 for how fully 300 K excites the phonons, and times 0.98 for the rest: the current favours the states that scatter least, and the bands change within kT of the Fermi level. The rise with temperature and the value at 77 K are by Ziman's formula, which at 77 K lay 10 to 80% above the full Boltzmann equation in our tests.", "The mean free path isn't scaled to the converged plasma energy, and its convergence with the mesh for the Fermi surface wasn't checked. With an eighth of the points on the mesh for the Fermi surface, the resistivity comes out within 1%, and the wire's differs by under 1%. The full mesh's density of states is within 3% of the converged one. The phonons' own mesh wasn't refined. At q = (0.5, 0, 0) and q = (0.5, 0, 0.5) in the reciprocal axes of the cell that is given, where a distortion would double the primitive cell, the phonons are merely interpolated, so an instability there could be missed."]}, "run_times": {"this_property": ["r²SCAN single point, 2 runs (5 atoms): 3 s (100 k-points) and 8 s (972 k-points) on 4 vCPUs.", "r²SCAN relaxation (5 atoms, 448 k-points, 3 steps): 6 s on 4 vCPUs (Intel Xeon 6975P-C).", "r²SCAN DFPT electron–phonon coupling with its ground state, Boltzmann resistivity and Eliashberg equations (5 atoms, 486 k-points, 18-point q-mesh, 9,216-point fine k- and q-mesh): 5.5 min on 60 vCPUs (Intel Xeon).", "Together these used 5.5 vCPU-hours."]}}